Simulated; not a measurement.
{"series": "Capture at the levels of C_Al in wurtzite AlN", "what_changes": "the charge", "about": "These values are gathered from the members' own records, and the series may have further members that aren't given here. A pair of members is compared in the methods that have both. The methods disagree on it if two put it in opposite orders, each by more than any stated margin, and it's otherwise too close to tell if one is within that margin. Signs are counted likewise. A percentage is null where the mean size is within the margin. Agreement between methods doesn't show that they're right.", "quantities": [{"quantity": "the level above the valence band, in eV", "methods_and_checks": ["DFT, in supercells of 120 to 224 sites, with the screened hybrid HSE06, r²SCAN with 1/ε∞ of exact exchange (DD-r²SCAN), the middle-range hybrid HISS and plain r²SCAN. Each has its own band edges and its own curves, along the line between the two charges' minima. A small v is a vacancy. HSE06's levels passed their lab check, missing 55 measured ones, mostly in Si, Ge and GaN, by 0.13 eV on average (10% of the gap), while HISS's and r²SCAN's failed it. HSE06's differences within a host missed by 0.14 eV, nearly their own mean size, its only three in oxides were about 0.4 eV too shallow, and no gate oxide or silicon nitride was checked."], "members": [{"member": "(+2/+1)", "note": "Its own record has further notes. It's outside the gap in r²SCAN.", "HSE06": 0.32, "DD-r²SCAN": 1.03, "HISS": 0.94, "r²SCAN": -0.12}, {"member": "(+1/0)", "note": "Its own record has further notes.", "HSE06": 3.91, "DD-r²SCAN": 4.19, "HISS": 4.25, "r²SCAN": 3.2}, {"member": "(0/-1)", "HSE06": 4.02, "DD-r²SCAN": 4.62, "HISS": 4.62, "r²SCAN": 3.47}, {"member": "(-1/-2)", "note": "-2 is never the stable charge. Its own record has further notes. In C_Al(-2), C has left its site.", "HSE06": 5.12, "DD-r²SCAN": 5.37, "HISS": 5.46, "r²SCAN": 4.39}], "agreement": {"margin": 0.03, "all methods": {"on_each_member's_sign": {"agree": 3}, "on_each_pair's_order": {"agree": 6, "disagree": 0}}, "DD-r²SCAN against HSE06": {"on_each_member's_sign": {"agree": 4, "disagree": 0}, "on_each_pair's_order": {"agree": 6, "disagree": 0}, "mean_difference": 0.46, "mean_absolute_difference_as_percent_of_the_mean_size": 13.8, "mean_absolute_difference_in_changes_between_members_as_percent_of_their_mean_size": 11.7}, "HISS against HSE06": {"on_each_member's_sign": {"agree": 4, "disagree": 0}, "on_each_pair's_order": {"agree": 6, "disagree": 0}, "mean_difference": 0.475, "mean_absolute_difference_as_percent_of_the_mean_size": 14.2, "mean_absolute_difference_in_changes_between_members_as_percent_of_their_mean_size": 7.6}, "r²SCAN against HSE06": {"on_each_member's_sign": {"agree": 3}, "on_each_pair's_order": {"agree": 6, "disagree": 0}, "mean_difference": -0.607, "mean_absolute_difference_as_percent_of_the_mean_size": 18.2, "mean_absolute_difference_in_changes_between_members_as_percent_of_their_mean_size": 7.1}}}, {"quantity": "the mean of the two charges' relaxation energies, in eV", "methods_and_checks": ["DFT, in supercells of 120 to 224 sites, with the screened hybrid HSE06, r²SCAN with 1/ε∞ of exact exchange (DD-r²SCAN), the middle-range hybrid HISS and plain r²SCAN. Each has its own band edges and its own curves, along the line between the two charges' minima. A small v is a vacancy. These missed their lab check: 20 in HSE06, mostly in GaN, were too large by 0.17 eV on average (53% of their mean), as an offset and not a factor, though changes within a host were good to 28%."], "members": [{"member": "(+2/+1)", "note": "Its own record has further notes. HSE06's, DD-r²SCAN's, HISS's and r²SCAN's rest on an extended curve.", "HISS": 2.18}, {"member": "(+1/0)", "note": "Its own record has further notes. HSE06's, DD-r²SCAN's, HISS's and r²SCAN's rest on an extended curve."}, {"member": "(0/-1)", "HSE06": 1.6, "DD-r²SCAN": 1.77, "HISS": 1.77, "r²SCAN": 1.66}, {"member": "(-1/-2)", "note": "-2 is never the stable charge. Its own record has further notes. In C_Al(-2), C has left its site. HSE06's, DD-r²SCAN's, HISS's and r²SCAN's rest on an extended curve.", "HISS": 2.38, "r²SCAN": 1.91}]}, {"quantity": "the classical barrier to capturing an electron, in eV, where the level is in the gap and the curves give one under 2.5", "methods_and_checks": ["DFT, in supercells of 120 to 224 sites, with the screened hybrid HSE06, r²SCAN with 1/ε∞ of exact exchange (DD-r²SCAN), the middle-range hybrid HISS and plain r²SCAN. Each has its own band edges and its own curves, along the line between the two charges' minima. A small v is a vacancy. These missed their lab check: half of 16 in HSE06 were 0.12 to 2.3 eV where the measured activation energy is under 0.09, so a high one doesn't show that the real capture is slow."], "members": [{"member": "(+2/+1)", "note": "Its own record has further notes. HSE06's is not found, as the level stops moving."}, {"member": "(+1/0)", "note": "Its own record has further notes. HSE06's, DD-r²SCAN's, HISS's and r²SCAN's rest on an extended curve.", "DD-r²SCAN": 0.03, "HISS": 0.09}, {"member": "(0/-1)", "HSE06": 0.0, "DD-r²SCAN": 0.02, "HISS": 0.02, "r²SCAN": 0.01}, {"member": "(-1/-2)", "note": "-2 is never the stable charge. Its own record has further notes. In C_Al(-2), C has left its site."}]}, {"quantity": "the classical barrier to capturing a hole, in eV, where the level is in the gap and the curves give one under 2.5", "methods_and_checks": ["DFT, in supercells of 120 to 224 sites, with the screened hybrid HSE06, r²SCAN with 1/ε∞ of exact exchange (DD-r²SCAN), the middle-range hybrid HISS and plain r²SCAN. Each has its own band edges and its own curves, along the line between the two charges' minima. A small v is a vacancy. These missed their lab check: half of 16 in HSE06 were 0.12 to 2.3 eV where the measured activation energy is under 0.09, so a high one doesn't show that the real capture is slow."], "members": [{"member": "(+2/+1)", "note": "Its own record has further notes."}, {"member": "(+1/0)", "note": "Its own record has further notes. HSE06's and r²SCAN's rest on an extended curve."}, {"member": "(0/-1)", "note": "HSE06's, DD-r²SCAN's and HISS's rest on an extended curve."}, {"member": "(-1/-2)", "note": "-2 is never the stable charge. Its own record has further notes. In C_Al(-2), C has left its site. HSE06's is not found, as the level stops moving."}]}]}